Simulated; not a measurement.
{"step": "cyclo[CH(SiI3)CHCHCHCH]* → cyclo[CH(SiI2)CHCHCHCH]* + I*", "face": "hexagonal MoSi₂(10-11)", "about": "Part of a network of reactions for the thermal atomic layer deposition of MoSi2 on itself. The slab was cut from the crystal at rev-vdW-DF2's lattice (a = 4.612, c = 6.600 Å), and is 6.8 Å thick, with its lowest 45% of atoms held and Si outermost. In rev-vdW-DF2 it had the lowest surface energy, by only 0.7%, of 24 endings of 6 low-index faces that aren't polar, each in its smallest cell, at chemical potentials midway between those of the film's equilibria with its two neighbouring solids. In rev-vdW-DF2's tests of this slab with Cl, CO and an adatom, a finer k-mesh than the energies' moved an energy of adsorption by up to 0.02 eV (1.5%), a wider cell (where the site was the same) by 0.02 eV (1.3%), and more held layers by 0.03 eV (2.0%), where the percentages are of those energies' mean size. The solid MoSi2 of a cycle's reactions is the usual form, against which this one's static energy is +0.028 eV an atom in rev-vdW-DF2. The film is taken to be this form of the crystal, though it may grow in another, or be amorphous.", "method": "Plane-wave PAW DFT in our DFT code. rev-vdW-DF2 made the structures and vibrations, from starts that learned potentials proposed, and r²SCAN+rVV10, optB88-vdW and RPBE are single points on those structures. optB88-vdW is close kin to rev-vdW-DF2, so their agreement shows little, and RPBE has no dispersion, so it binds large fragments too weakly. A star marks what is adsorbed. Each fragment is alone in its cell on a clean face, where a film that grows is crowded and rough. Energies are electronic, with no zero-point energy unless they say so. The slab is Mo18Si42, with its lowest 27 atoms held, in a cell of 1.07 nm² by 25 Å, with a dipole correction. Its k-mesh is 2×2 shifted for structures and 3×3 for energies, which are extrapolated from a Gaussian smearing of 0.2 eV. Each energy had a search for lower electronic states. rev-vdW-DF2's also tested for a magnet, and the other methods have spin only where it found one. Wavenumbers are with the slab held still, so by the reduced mass the stretch of a bond to one of its atoms is too low, by up to about half where that atom is much the lighter. Reactants and products are each at their lowest found, and apart, from runs that aren't among those timed here. For a metal complex that any cycle doses, a whole silane, H2, O2, O3 and N2O, that is only among the forms in which it lands from the gas. Free molecules and solids were relaxed in rev-vdW-DF2 too, in cells and meshes of their own, and each method has one cutoff for them and the slab. Atoms count as bonded within 1.22 times the sum of their covalent radii plus 0.1 Å, and hollows of different stacking aren't told apart.", "search": "The learned potential PET-MAD began 18 scans and 40 guesses with the bonds half made, and refined the lowest, which it also tried at 24 other places. Another learned potential climbed from 32 copies of the lowest tops. DFT tried 2 of the lowest paths, and a lower one may exist. Moves between sites and conformers are taken to be faster than the step. One calculator jumped between all these structures, which is the likely cause of any warning on its trajectory's energy.", "known_errors": ["Against 15 barriers of small molecules on Ru, Rh, Ir and NiAl, derived from measurements (three are those of functionals that match molecular beams, one of them RPBE), the mean absolute error was 0.41 eV (46% of the mean size) in rev-vdW-DF2, 0.50 (55%) in r²SCAN+rVV10, 0.35 (39%) in optB88-vdW and 0.16 (18%) in RPBE. On average rev-vdW-DF2 put the 7 from the gas 0.56 eV (77%) too low, the 5 splittings on the surface 0.29 eV (31%) too low and the 3 recombinations 0.28 eV (22%) too high. In rev-vdW-DF2, 29 differences between them of over 0.2 eV (0.87 on average) were 58% off, and 86% had the right sign. So rev-vdW-DF2 missed our pass mark (0.2 eV and 25%, with differences under 50% off and 85% right in sign). RPBE met it. Trends between faces are barely tested. No measured case had a halogen, a precursor or a large ligand, or was on Mo or a silicide.", "A random 162 steps were searched again on PET-MAD alone, about three times as hard and from another seed. In rev-vdW-DF2 its top was over 0.1 eV lower (about 14% of a typical barrier) in 24, and that much higher in 11. Only 10 of the lower ones were converged saddles that lead to the products, and those were at most 0.5 eV lower.", "As a test of the program alone, VASP made r²SCAN+rVV10 single points on the same structures for 1099 steps of smaller fragments without spin. Its barriers differed from our DFT code's by a mean 0.004 eV (0.6% of their mean size), and by at most 0.03."], "outcome": "The top is a saddle that was converged on DFT's forces, with a negative curvature along its mode. DFT relaxations from its two sides gave the structures before and after it. Those could stop at 0.05 eV/Å, so either may be a shelf and no true minimum.", "top_above_the_reactants_eV": {"rev-vdW-DF2": 0.56, "r²SCAN+rVV10": 0.63, "optB88-vdW": 0.57, "RPBE": 0.66, "range": "0.10 eV, 17% of their mean size (0.07 eV without RPBE)"}, "top_above_the_free_molecule_eV": {"rev-vdW-DF2": -1.07, "r²SCAN+rVV10": -1.15, "optB88-vdW": -1.13, "RPBE": 0.57, "range": "1.72 eV, 176% of their mean size (0.08 eV without RPBE)", "signs": "differ, but only by RPBE's"}, "reaction_energy_eV": {"rev-vdW-DF2": -1.13, "r²SCAN+rVV10": -1.3, "optB88-vdW": -0.97, "RPBE": -0.31, "range": "0.99 eV, 107% of their mean size (0.33 eV without RPBE)", "signs": "agree"}, "rates": {"about": "By transition-state theory, at kT/h over the highest in free energy of the top and the two sides, with no tunnelling, diffusion or count of equivalent paths. Where two fragments meet, a constant is per site, and is to be multiplied by both coverages. The adsorbate's atoms vibrate harmonically on a rigid slab, with imaginary modes and those under 50 cm⁻¹ raised to that, which understates the entropy of what is loosely bound.", "°C": [200, 300, 400], "forward": {"rev-vdW-DF2_zero_point_change_to_the_top_eV": -0.01, "rev-vdW-DF2_prefactor_over_the_top_at_300_°C_per_s": "3.4e+12", "log10_rate_constant_per_s": {"rev-vdW-DF2": [6.7, 7.7, 8.5], "r²SCAN+rVV10": [5.9, 7.1, 7.9], "optB88-vdW": [6.5, 7.6, 8.4], "RPBE": [5.6, 6.8, 7.7], "range": [1.1, 0.9, 0.8], "range_without_RPBE": [0.8, 0.6, 0.6]}}, "backward": {"rev-vdW-DF2_zero_point_change_to_the_top_eV": -0.01, "rev-vdW-DF2_prefactor_over_the_top_at_300_°C_per_s": "7.3e+12", "log10_rate_constant_per_s": {"rev-vdW-DF2": [-5.1, -2.0, 0.2], "r²SCAN+rVV10": [-7.6, -4.0, -1.5], "optB88-vdW": [-3.5, -0.6, 1.4], "RPBE": [2.5, 4.4, 5.6], "range": [10.1, 8.4, 7.1], "range_without_RPBE": [4.1, 3.4, 2.9]}}, "from_the_gas": {"about": "Of an ideal gas that is trapped at every collision, and then either leaves or takes this step, on 15 sites a nm².", "collisions_per_site_and_s_at_10_Pa": [3700.0, 3400.0, 3100.0], "log10_chance_per_collision": {"rev-vdW-DF2": [0.0, 0.0, -0.1], "r²SCAN+rVV10": [0.0, 0.0, 0.0], "optB88-vdW": [0.0, 0.0, 0.0], "RPBE": [-13.8, -12.6, -11.8], "range": [13.8, 12.6, 11.8], "range_without_RPBE": [0.0, 0.0, 0.1]}}}, "in_rev-vdW-DF2": {"apart": {"cyclo[CH(SiI3)CHCHCHCH]*": "C to 1 Si (×2)", "I*": "I to 1 Mo and 1 Si", "cyclo[CH(SiI2)CHCHCHCH]*": "Si to 1 Mo and 2 Si; C to 1 Si (×2)"}, "along_the_path": {"before": {"eV_against_the_top_on_the_structures_mesh": -0.46, "parting_I1–Si2_Å": 2.48, "bonded": "C to 1 Si (×2)"}, "top": {"eV_against_the_top_on_the_structures_mesh": 0.0, "parting_I1–Si2_Å": 2.7, "bonded": "I to 1 Mo and 1 Si; C to 1 Si (×2)"}, "after": {"eV_against_the_top_on_the_structures_mesh": -0.9, "parting_I1–Si2_Å": 3.94, "bonded": "I to 1 Mo and 1 Si; Si to 1 Si; C to 1 Si (×2)"}}, "at_the_top": {"bonds_to_the_slab_Å": {"I1–Si(s)": [3.1], "I1–Mo(s)": [3.24], "C11–Si(s)": [2.01], "C13–Si(s)": [1.88]}, "own_bonds_Å": {"I1–Si2": 2.7, "Si2–I3": 2.48, "Si2–I4": 2.47, "Si2–C5": 1.92, "C5–C7": 1.5, "C7–C9": 1.35, "C9–C11": 1.49, "C5–C13": 1.56, "C11–C13": 1.55}, "bader_charge_e": -1.24, "bader_charges_e": {"I1": -0.26, "Si2": 1.62, "I3": -0.46, "I4": -0.45, "C5": -0.63, "C7": -0.04, "C9": -0.03, "C11": -0.51, "C13": -0.65}, "work_function_eV": {"clean": 5.07, "with_it": 4.76}, "d_band_centre_of_the_bonded_atoms_when_clean_eV": -0.1, "largest_move_of_a_slab_atom_Å": 0.52, "wavenumbers_cm-1": "27i 9 27 33 40 51 59 70 86 103 144 189 241 292 327 374 393 452 595 652 734 748 779 887 914 925 994 1011 1019 1069 1097 1123 1173 1206 1246 1311 1561 2796 2921 2934 3084 3106", "structure_Å": "I1 0.00 0.00 1.88; Si2 2.32 -0.13 3.25; I3 3.05 2.19 3.71; I4 1.71 -1.38 5.29; C5 3.81 -1.00 2.40; H6 4.11 -0.18 1.70; C7 5.03 -1.39 3.19; H8 5.53 -0.72 3.88; C9 5.48 -2.61 2.83; H10 6.39 -3.06 3.22; C11 4.60 -3.30 1.84; H12 4.26 -4.29 2.18; C13 3.42 -2.30 1.65; H14 2.48 -2.74 2.03; Mo(s) 0.00 1.12 -1.17; Si(s) -2.55 -0.39 0.16; Si(s) 5.40 -3.75 0.04; Si(s) 3.24 -1.85 -0.17"}}, "notes": ["cyclo[CH(SiI3)CHCHCHCH]* is taken as it lands from the gas, with no full bond from its Si to the slab. A form with one may be much lower, and may be the one in which it lands on another face."], "doubts": ["Some of these results are doubtful; see the notes after them."], "notes_on_the_results": {"doubts": ["I* moves an atom of the slab by 0.85 Å, so it doesn't simply lie on the face as that was cut.", "cyclo[CH(SiI2)CHCHCHCH]* moves an atom of the slab by 0.85 Å, so it doesn't simply lie on the face as that was cut."]}, "run_times": ["a search for a fragment's poses with the learned potential PET-MAD (74 atoms): 652 s on 16 vCPUs (AMD EPYC).", "a search for a step's saddles with the learned potential PET-MAD (74 atoms): 636 s on 16 vCPUs (AMD EPYC).", "rev-vdW-DF2 search for a saddle and its ends in our DFT code, with the learned potential PET-MAD choosing the steps (74 atoms): 435 s on 16 vCPUs (AMD EPYC).", "rev-vdW-DF2 relaxation of a slab in our DFT code (60 atoms): 35 s on 16 vCPUs (Intel Xeon).", "rev-vdW-DF2 single point on a slab in our DFT code, with a search for lower electronic states, 3 runs (60 to 74 atoms): 21 to 489 s each on 16 vCPUs (AMD EPYC, Intel Xeon).", "r²SCAN+rVV10 single point on a slab in our DFT code, with a search for lower electronic states, 2 runs (60 to 74 atoms): 94 to 136 s each on 16 vCPUs (Intel Xeon).", "optB88-vdW single point on a slab in our DFT code, with a search for lower electronic states, 2 runs (60 to 74 atoms): 38 to 68 s each on 16 vCPUs (Intel Xeon).", "RPBE single point on a slab in our DFT code, with a search for lower electronic states, 2 runs (60 to 74 atoms): 31 to 33 s each on 16 vCPUs (AMD EPYC, Intel Xeon).", "searches for saddles and their ends with a learned potential, and not DFT (74 atoms): 26 s on one shared H100.", "rev-vdW-DF2 force constants of an adsorbate by finite differences in our DFT code, 3 runs (74 atoms): 281 to 639 s each on 16 vCPUs (AMD EPYC, Intel Xeon)."]}